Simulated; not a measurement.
{"formula": "Hf4C3As", "space_group": "P6_3/mmc", "property": "Bader charges", "method": {"name": "r²SCAN, with Bader's analysis of the density", "program": "our DFT code", "known_error": "In our tests on over 100 crystals, our DFT code's and VASP's mean charges of an element differed by 0.01 e in the median, and by about 0.3 e at most, in perchlorates, where our DFT code's match a calculation with all the electrons."}, "notes": ["Sites are numbered by element in the order of the structure's list, and are given only where an element's atoms differ by 0.05 e or more.", "A Bader charge is not an oxidation state: in a salt it's usually smaller, and in an alloy it also counts how the atoms share the space.", "Our own script averages the atoms' charges, and gives any maximum of the density on a bond between two like atoms of a non-metal or metalloid to those atoms.", "Electrons between the atoms, as in an electride, count as an atom's unless the density has a maximum there.", "The values leave out spin–orbit coupling."], "values": {"mean_charges_e": {"Hf": 1.96, "C": -2.15, "As": -1.4}, "charges_of_unlike_sites_e": {"Hf1": 1.9, "Hf2": 2.02}, "mean_basin_volumes_Å3": {"Hf": 11.8, "C": 14.4, "As": 22.4}}, "structure": {"cell": {"a": 3.364, "c": 23.045}, "sites": [["Hf", "4e", 0, 0, 0.1672], ["Hf", "4f", "1/3", "2/3", 0.0556], ["C", "2a", 0, 0, 0], ["C", "4f", "1/3", "2/3", 0.6173], ["As", "2c", "1/3", "2/3", 0.25]], "relaxed_in": "r²SCAN", "starting_structure": "a calculated one from the Open Quantum Materials Database"}, "ground_state": {"method": "r²SCAN", "program": "our DFT code", "energy_above_hull_meV_per_atom": 0, "magnetic_order": "none"}, "run_times": {"this_property": ["Our DFT code, r²SCAN single point with Bader charges (16 atoms, 675 k-points): 18 s on 16 vCPUs (AMD EPYC)."]}}